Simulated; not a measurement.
{"material": "amorphous SiO₂/largely crystalline HfO₂ with an oxide layer of 75% La and 25% Tl", "family": "dipole layers between amorphous silica and largely crystalline hafnia", "design": {"dopant": "Tl", "codopant": "La", "share": 75}, "added_cations_1e14_per_cm2": {"La": 5.44, "Tl": 1.81}, "method": "Learned potentials made this structure. NEP89 quenched the two films, and PET-MAD relaxed them, and then, with every mass set to 25 u, melted the middle of the stack at 5000 K, held it at 3200 K for 4.5 ps, cooled it to 1400 K in 9 ps and then to 100 K, and relaxed it. r²SCAN at 500 eV (PAW, Γ point, dipole correction) then relaxed it for up to 12 steps, towards 0.12 eV/Å. Atoms tagged 0 stayed where the potentials put them, and those tagged 2 moved as one body. The undoped stacks' and crystalline oxides' values were calculated beforehand in the DFT code, with the same PAW files. A threshold shift is the vacuum step of a blank, which is the same stack with a layer of HfO₂, less this stack's.", "check_against_measurements": "This method missed its check: for six elements, differences between mean shifts were 0.32 V off, where 0.25 was allowed and predicting no change gives 0.44. That supports a large change's direction, and not its size. The other quantities are unchecked. No measured shift was compared for Tl.", "limits": "There is no silicon channel, gate metal or fixed charge, and the layer was put at the interface by hand. The potentials have no explicit long-range electrostatics. PET-MAD's energies favour large dipoles more than r²SCAN's do, so it probably exaggerates differences between layers. The slab's free faces can set its gap. The melt's height is fixed by an assumed volume for each oxide, which the added thickness mostly repeats.", "note": "This is one small glass. Its step scatters from glass to glass by 0.6 to 1.2 V, depending on the layer, so only the mean of many is a prediction. A state's shares are as the DFT code divides it among the atoms, and another division would give other shares.", "zero_of_the_shifts": "The blank only adds HfO₂ to HfO₂, which should shift nothing, yet its vacuum step lies 0.26 ± 0.05 V from that of the stack with no layer, for an unknown cause. So the zero of these shifts is unsure by about that much, and those from the blank were mostly more negative than the measured ones.", "threshold_shift_of_all_cells_V": {"mean": -0.825, "standard_error": 0.069, "cells": 127, "mean_from_the_stack_with_no_layer": -0.556}, "r2SCAN": {"vacuum_step_hafnia_less_silica_eV": -2.02, "slab_gap_eV": 3.334, "highest_filled_state_shares": {"O": 0.68, "Si": 0.02, "Hf": 0.0, "La": 0.02, "Tl": 0.27}, "lowest_empty_state_shares": {"O": 0.4, "Si": 0.0, "Hf": 0.59, "La": 0.01, "Tl": 0.0}, "threshold_shift_V": 0.402, "largest_force_left_eV_per_angstrom": 0.044, "dopants": {"La": {"effective_coordination_number": 6.07, "oxygen_bond_angstrom": 2.456, "share_of_its_oxygens_on_Si": 0.34, "share_of_its_oxygens_on_Hf": 0.72}, "Tl": {"effective_coordination_number": 4.52, "oxygen_bond_angstrom": 2.66, "share_of_its_oxygens_on_Si": 0.89, "share_of_its_oxygens_on_Hf": 0.0}}, "Si_O_Si_bridges": 44, "oxygens_on_one_Si": 9, "O_O_bonds": 0}, "structure_from_the_learned_potentials": {"cell_angstrom": [10.5, 10.5, 29.0], "elements": "O O O O Si O Si O O O O O Si O O Si Si Si O Si Si O O O Si O Si O O Si O O O Si O O O O O Si Si O O Si O O O O O Si Si O O O O O O Si Si O Si O O O Si Si O O Si O O Si O O Hf Hf O O O O O O O O O Hf Hf O Hf O Hf Hf Hf Hf O O Hf O Hf O O O O O O O O Hf Hf O Hf Hf Hf O O O Hf O O O O O O Hf O Hf O O O O O O Hf Hf O O O Hf O O O O Hf Hf O O La La O La O Tl O La Tl O La O O O La O", "tags": "101100001101111010111001000011101101111100010001011101000000111001010010112112121122211212111222212212111212222211222221211211111212212111122212111111111111111111", "positions_angstrom": [[2.055, 5.978, 9.876], [8.443, 6.073, 7.641], [5.773, 6.67, 15.213], [5.726, 10.432, 12.09], [9.724, 2.888, 8.122], [2.887, 0.908, 7.826], [4.263, 3.494, 6.794], [10.034, 6.24, 5.631], [0.652, 9.277, 9.975], [2.059, 2.026, 12.942], [4.219, 4.968, 6.127], [10.067, 6.534, 9.952], [3.503, 1.781, 9.113], [3.719, 6.247, 13.276], [1.086, 7.565, 11.767], [7.697, 0.242, 5.652], [1.446, 1.404, 11.586], [8.454, 5.959, 6.007], [7.448, 1.422, 11.073], [4.286, 7.311, 12.196], [6.953, 5.723, 14.551], [3.634, 6.554, 7.989], [2.22, 6.694, 5.825], [10.311, 1.608, 11.536], [1.938, 1.7, 6.74], [7.77, 4.581, 5.417], [6.352, 8.117, 5.911], [4.83, 7.526, 5.767], [7.823, 5.376, 10.206], [6.16, 0.52, 10.626], [8.659, 3.557, 11.76], [3.028, 2.708, 6.038], [8.893, 8.79, 8.769], [9.039, 5.626, 9.102], [8.655, 2.882, 6.934], [9.122, 2.048, 9.343], [7.631, 9.158, 13.847], [4.41, 6.637, 10.686], [2.292, 1.884, 10.235], [8.891, 2.168, 10.937], [7.491, 9.409, 8.295], [9.236, 10.458, 5.208], [0.541, 7.594, 7.725], [1.93, 8.871, 11.047], [6.641, 9.567, 5.179], [3.904, 3.24, 8.386], [10.012, 4.357, 8.757], [6.654, 9.873, 9.606], [6.643, 8.289, 7.494], [3.298, 6.928, 9.511], [8.124, 5.126, 11.825], [5.323, 9.508, 14.595], [7.672, 0.173, 7.286], [9.237, 6.105, 12.418], [0.144, 10.117, 7.493], [0.609, 8.67, 5.324], [5.844, 3.1, 6.623], [0.024, 8.908, 8.574], [0.727, 7.261, 6.125], [7.322, 1.73, 5.099], [0.818, 6.123, 10.944], [6.906, 5.225, 12.965], [2.92, 8.484, 9.755], [1.306, 0.767, 5.568], [0.179, 10.134, 5.863], [6.144, 9.294, 13.192], [0.671, 2.4, 7.541], [1.027, 4.814, 11.835], [3.73, 6.478, 6.392], [7.495, 7.1, 5.365], [4.857, 1.247, 9.904], [7.357, 3.101, 6.006], [5.169, 5.123, 20.058], [5.071, 3.377, 18.022], [7.463, 7.12, 23.472], [0.909, 3.784, 19.789], [1.416, 1.458, 16.108], [8.611, 1.87, 23.9], [7.722, 3.753, 18.388], [8.937, 3.622, 22.087], [10.34, 3.579, 18.136], [10.418, 7.195, 18.112], [3.36, 5.366, 23.898], [0.963, 3.617, 21.895], [0.924, 8.87, 23.853], [1.164, 10.469, 19.696], [8.9, 2.114, 18.55], [8.612, 8.868, 23.901], [6.254, 3.313, 19.744], [6.211, 3.622, 21.888], [2.898, 2.215, 17.15], [10.192, 0.412, 16.057], [0.96, 7.082, 19.811], [7.463, 3.62, 23.474], [3.366, 8.874, 23.897], [6.17, 8.872, 23.842], [4.802, 8.872, 22.367], [2.219, 8.657, 19.414], [10.054, 8.871, 22.378], [3.365, 1.871, 23.896], [3.98, 6.852, 17.96], [3.682, 3.62, 22.079], [7.77, 7.244, 17.595], [10.26, 0.062, 18.146], [10.316, 8.903, 20.196], [3.687, 7.121, 22.087], [5.631, 8.986, 17.374], [4.802, 1.872, 22.367], [7.466, 0.119, 23.474], [0.921, 1.872, 23.855], [10.054, 1.871, 22.379], [2.216, 3.619, 23.477], [6.395, 0.19, 19.788], [8.187, 6.764, 14.961], [8.935, 7.123, 22.082], [6.166, 5.371, 23.844], [2.216, 7.12, 23.478], [6.213, 7.119, 21.886], [0.965, 7.123, 21.893], [2.944, 4.335, 16.675], [3.686, 0.123, 22.08], [4.971, 9.134, 20.052], [2.194, 5.511, 19.669], [2.22, 0.12, 23.479], [0.552, 6.422, 15.271], [3.71, 4.884, 18.482], [2.614, 3.104, 19.032], [8.712, 9.364, 16.378], [5.072, 1.759, 20.253], [0.918, 5.375, 23.846], [2.846, 8.813, 16.171], [8.608, 5.373, 23.897], [4.799, 5.37, 22.369], [3.665, 9.008, 17.917], [6.17, 1.873, 23.841], [2.723, 0.423, 18.399], [10.229, 5.425, 20.3], [6.822, 8.388, 15.798], [7.687, 9.118, 19.62], [8.938, 0.12, 22.088], [0.964, 0.119, 21.898], [6.213, 0.12, 21.888], [9.081, 8.698, 18.273], [10.05, 5.374, 22.373], [0.059, 1.831, 20.121], [7.266, 4.422, 15.47], [2.894, 6.496, 15.415], [2.82, 0.038, 14.278], [0.451, 9.945, 14.515], [6.406, 2.393, 16.275], [7.748, 1.848, 20.244], [0.194, 3.848, 13.746], [3.281, 8.61, 12.242], [9.356, 5.428, 16.727], [3.539, 4.096, 11.796], [6.991, 1.05, 18.047], [6.161, 7.257, 19.334], [1.755, 10.32, 11.846], [5.783, 7.861, 12.518], [8.889, 1.86, 16.412], [9.902, 7.881, 13.727], [4.221, 1.525, 15.896]]}, "structure_after_r2SCAN": {"cell_angstrom": [10.5, 10.5, 29.0], "elements": "O O O O Si O Si O O O O O Si O O Si Si Si O Si Si O O O Si O Si O O Si O O O Si O O O O O Si Si O O Si O O O O O Si Si O O O O O O Si Si O Si O O O Si Si O O Si O O Si O O Hf Hf O O O O O O O O O Hf Hf O Hf O Hf Hf Hf Hf O O Hf O Hf O O O O O O O O Hf Hf O Hf Hf Hf O O O Hf O O O O O O Hf O Hf O O O O O O Hf Hf O O O Hf O O O O Hf Hf O O La La O La O Tl O La Tl O La O O O La O", "tags": "101100001101111010111001000011101101111100010001011101000000111001010010112112121122211212111222212212111212222211222221211211111212212111122212111111111111111111", "positions_angstrom": [[2.02, 5.967, 9.808], [8.443, 6.073, 7.641], [5.754, 6.626, 15.041], [5.62, 10.444, 12.018], [9.724, 2.888, 8.122], [2.887, 0.908, 7.826], [4.263, 3.494, 6.794], [10.034, 6.24, 5.631], [0.649, 9.253, 9.979], [2.038, 2.029, 12.845], [4.219, 4.968, 6.127], [10.042, 6.533, 9.93], [3.484, 1.793, 9.086], [3.811, 6.119, 13.129], [1.092, 7.517, 11.713], [7.697, 0.242, 5.652], [1.441, 1.385, 11.503], [8.454, 5.959, 6.007], [7.434, 1.345, 11.049], [4.32, 7.239, 12.095], [6.912, 5.689, 14.353], [3.634, 6.554, 7.989], [2.22, 6.694, 5.825], [10.291, 1.494, 11.491], [1.938, 1.7, 6.74], [7.77, 4.581, 5.417], [6.352, 8.117, 5.911], [4.83, 7.526, 5.767], [7.801, 5.306, 10.13], [6.117, 0.511, 10.567], [8.63, 3.466, 11.708], [3.028, 2.708, 6.038], [8.892, 8.805, 8.791], [9.032, 5.614, 9.077], [8.655, 2.882, 6.934], [9.113, 2.013, 9.311], [7.663, 9.167, 13.588], [4.413, 6.576, 10.595], [2.248, 1.922, 10.162], [8.878, 2.081, 10.897], [7.491, 9.409, 8.295], [9.236, 10.458, 5.208], [0.541, 7.594, 7.725], [1.946, 8.83, 11.007], [6.641, 9.567, 5.179], [3.904, 3.24, 8.386], [10.012, 4.357, 8.757], [6.611, 9.845, 9.584], [6.643, 8.289, 7.494], [3.271, 6.906, 9.479], [8.109, 5.037, 11.727], [5.376, 9.44, 14.448], [7.672, 0.173, 7.286], [9.263, 5.956, 12.317], [0.144, 10.117, 7.493], [0.609, 8.67, 5.324], [5.844, 3.1, 6.623], [0.024, 8.908, 8.574], [0.727, 7.261, 6.125], [7.322, 1.73, 5.099], [0.801, 6.073, 10.892], [6.836, 5.207, 12.772], [2.929, 8.467, 9.722], [1.306, 0.767, 5.568], [0.179, 10.134, 5.863], [6.15, 9.27, 13.021], [0.671, 2.4, 7.541], [1.067, 4.753, 11.753], [3.73, 6.478, 6.392], [7.495, 7.1, 5.365], [4.835, 1.255, 9.862], [7.357, 3.101, 6.006], [5.246, 5.002, 19.677], [5.147, 3.283, 17.617], [7.545, 7.008, 23.062], [0.983, 3.687, 19.39], [1.482, 1.334, 15.821], [8.692, 1.759, 23.49], [7.83, 3.68, 18.045], [9.019, 3.51, 21.677], [10.444, 3.456, 17.727], [10.506, 7.11, 17.729], [3.442, 5.255, 23.488], [1.045, 3.506, 21.484], [1.006, 8.758, 23.443], [1.231, 10.378, 19.316], [8.969, 2.025, 18.164], [8.694, 8.757, 23.49], [6.328, 3.185, 19.333], [6.293, 3.511, 21.477], [2.963, 2.143, 16.812], [10.245, 0.327, 15.708], [1.043, 6.979, 19.416], [7.545, 3.509, 23.064], [3.448, 8.762, 23.486], [6.252, 8.76, 23.431], [4.884, 8.761, 21.957], [2.283, 8.568, 19.079], [10.136, 8.759, 21.968], [3.447, 1.759, 23.486], [4.031, 6.775, 17.646], [3.764, 3.509, 21.669], [7.842, 7.154, 17.312], [10.342, -0.043, 17.776], [10.384, 8.794, 19.809], [3.768, 7.009, 21.677], [5.732, 8.969, 17.176], [4.884, 1.761, 21.956], [7.548, 0.007, 23.063], [1.003, 1.76, 23.445], [10.136, 1.76, 21.969], [2.298, 3.507, 23.067], [6.444, 0.062, 19.36], [8.146, 6.732, 14.711], [9.017, 7.012, 21.672], [6.248, 5.26, 23.434], [2.298, 7.009, 23.068], [6.294, 7.007, 21.475], [1.047, 7.012, 21.483], [2.97, 4.251, 16.34], [3.768, 0.012, 21.67], [5.017, 9.012, 19.721], [2.253, 5.409, 19.269], [2.302, 0.008, 23.068], [0.527, 6.344, 15.005], [3.796, 4.79, 18.122], [2.711, 3.019, 18.693], [8.778, 9.263, 16.05], [5.141, 1.644, 19.847], [1.0, 5.263, 23.435], [2.898, 8.743, 15.896], [8.69, 5.262, 23.486], [4.881, 5.258, 21.959], [3.735, 8.924, 17.634], [6.252, 1.762, 23.43], [2.809, 0.34, 18.068], [10.283, 5.323, 19.886], [6.867, 8.336, 15.563], [7.77, 9.041, 19.28], [9.02, 0.009, 21.677], [1.046, 0.008, 21.488], [6.295, 0.008, 21.477], [9.168, 8.604, 17.944], [10.132, 5.262, 21.962], [0.126, 1.734, 19.729], [7.275, 4.381, 15.229], [2.845, 6.433, 15.175], [2.905, -0.036, 14.052], [0.501, 9.847, 14.198], [6.462, 2.286, 15.844], [7.821, 1.714, 19.843], [0.216, 3.761, 13.632], [3.278, 8.507, 12.217], [9.381, 5.323, 16.436], [3.596, 4.024, 11.667], [7.031, 1.006, 17.661], [6.235, 7.147, 18.989], [1.89, 10.326, 11.714], [5.808, 7.842, 12.34], [8.928, 1.761, 16.032], [9.869, 7.85, 13.524], [4.263, 1.46, 15.529]]}, "run_times": ["melt and quench of 2 cells with the learned potential PET-MAD, 64 runs (162 atoms): 4,202 to 8,250 s each on 4 vCPUs (AMD EPYC).", "r²SCAN relaxation, 127 runs (162 atoms): 141 to 1,299 s each on 16 vCPUs (AMD EPYC, Intel Xeon).", "HSE06 single point, 4 runs (162 atoms): 503 to 770 s each on 16 vCPUs (AMD EPYC, Intel Xeon)."]}